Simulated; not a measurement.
{"formula": "V3NiAl", "space_group": "P2_1/m", "property": "electric field gradients and quadrupole couplings", "method": {"name": "r²SCAN", "program": "our DFT code", "known_error": "In our tests on 74 crystals, none a known magnet or with a U, 83 quadrupole couplings lay typically 10% from the measured ones, but small ones can be far off, and in four salts with nearly degenerate d orbitals Fe's Mössbauer splittings were mostly 1.6 to 3 times too large."}, "notes": ["The gradients are for atoms at rest. Vzz is the tensor's principal value of largest size. A coupling is the size of eQVzz/h, for the isotope's tabulated quadrupole moment Q (Stone, IAEA, INDC(NDS)-0833, 2021). A site's number counts its element's sites in the structure's order.", "The gradient at Ni is less sure than the known error says. In our repeats of gradients over 0.3 × 10²¹ V/m² that passed our other checks, our DFT code's and VASP's sizes differed by over a quarter at 17 of 48 sites of Ni and 12 of 44 of Ir, against 4% of all others.", "The gradients are those of the magnetic state, whose order, uneven filling of the orbitals or slight distortion can give a site a gradient or an asymmetry that the structure's symmetry forbids. Where it makes a site's atoms differ, the largest is given. An NQR line leaves out the hyperfine field of that order, which would split it.", "The remaining notes are on the crystal's structure and ground state.", "r²SCAN can give a metal moments that are too large, or that the real one lacks, and can choose the wrong order."], "caution": "Some of these results are doubtful; see the notes after them.", "structure": {"cell": {"a": 5.008, "b": 4.135, "c": 6.471, "beta": 103.56}, "sites": [["V", "2e", 0.0549, 0.25, 0.3464], ["V", "2e", 0.6587, 0.25, 0.5456], ["V", "2e", 0.8455, 0.25, 0.9555], ["Ni", "2e", 0.4501, 0.25, 0.1536], ["Al", "2e", 0.2682, 0.25, 0.765]], "relaxed_in": "r²SCAN", "starting_structure": "a calculated one from the Alexandria database"}, "values": {"sites": {"V1": {"Vzz_1e21_V_per_m2": 2.32, "asymmetry": 0.15, "isotope": "51V", "quadrupole_coupling_size_MHz": 2.92, "highest_NQR_line_MHz": 0.624}, "V2": {"Vzz_1e21_V_per_m2": -1.56, "asymmetry": 0.07, "isotope": "51V", "quadrupole_coupling_size_MHz": 1.96, "highest_NQR_line_MHz": 0.419}, "V3": {"Vzz_1e21_V_per_m2": 1.85, "asymmetry": 0.14, "isotope": "51V", "quadrupole_coupling_size_MHz": 2.32, "highest_NQR_line_MHz": 0.497}, "Ni": {"Vzz_1e21_V_per_m2": -0.22, "asymmetry": 0.47, "isotope": "61Ni", "quadrupole_coupling_size_MHz": 0.868, "highest_NQR_line_MHz": 0.45}, "Al": {"Vzz_1e21_V_per_m2": -0.17, "asymmetry": 0.95, "Vzz_axis": "at 44° to its shortest bond (to Ni)", "isotope": "27Al", "quadrupole_coupling_size_MHz": 0.597, "highest_NQR_line_MHz": 0.159}}}, "ground_state": {"method": "r²SCAN", "program": "our DFT code", "energy_above_hull_meV_per_atom": 54, "magnetic_order": "antiferromagnetic"}, "notes_on_the_results": {"notes": ["By Löwdin's projections, Al's p orbital along the axis of Vzz holds 0.96 electrons, and the two across it 0.95 each on average. These counts move charge from anions to cations, so they compare only between sites with like neighbours, and to about 0.03 electron. In our tests an imbalance of under 0.2 electron followed the gradient poorly.", "At V1, V2, V3 and Ni, a coarser mesh of k-points may change the gradient by up to a quarter, or by 0.04 × 10²¹ V/m² where it is small.", "Where the asymmetry is near 1, Vzz's sign and axis say little."]}, "run_times": {"this_property": ["Our DFT code, r²SCAN single point with electric field gradients, 2 runs (20 atoms, spin-polarised): 70 s (320 k-points) and 96 s (720 k-points) on 16 vCPUs (AMD EPYC).", "Our DFT code, r²SCAN single point (20 atoms, 320 k-points, spin-polarised): 80 s on 16 vCPUs (AMD EPYC).", "Together these used 66 vCPU-minutes."]}}